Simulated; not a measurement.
{"formula": "Co5Ni", "space_group": "Amm2", "property": "phonon-limited electrical resistivity", "method": {"name": "Harmonic phonons and their coupling to each spin's electrons by linear response in PBEsol, without spin–orbit coupling, and then the Boltzmann equation with the spins held in the ground state's order, whose result our own script scales to the converged plasma energies", "program": "dft", "known_error": "It leaves out magnons and disorder of the spins, and in our tests it gave 0.24 to 0.79 times the measured resistivities of seven magnets that are ordered at 300 K, and Fe's current a polarisation of 21%, against 77% measured in a film (arXiv:2412.20531)."}, "notes": ["Its metals are perfectly ordered here, and a real alloy of them may not be. The resistivity is the ordered model's. Scattering by disorder is left out, and can far outweigh the phonons', so the disordered alloy's may be many times higher.", "The mesh of phonons stands for a supercell 12 Å wide.", "The resistivity that is given without an axis is the inverse of the conductivity's mean over directions, any mean free path is a mean too, and each plasma energy a root mean square.", "The current is shared between the spins by Ziman's formula, as if only phonons scattered, and no collision flipped a spin.", "Magnons and disorder of the spins are left out. They add to the resistivity and mix the two spins' currents, the more so the nearer the ordering temperature is, which isn't calculated here.", "A magnet's phonons are interpolated plainly, with no correction from the mesh for the Fermi surface, which can put λ a fifth or more off.", "These numbers are for spins that are held in order, which can itself make directions differ. If the real crystal orders only below 300 K, or not at all, then at 300 K its current isn't polarised, and any disordered moments may scatter more than the phonons do.", "It's in PBEsol since we don't run r²SCAN's linear response on magnets.", "The remaining notes are on the crystal's structure and ground state.", "r²SCAN puts the magnetic metals Cr, Fe and Co too low in energy beside many of their compounds, so one that has been made can seem unstable, most of all where that element is among its competing phases.", "r²SCAN can give a metal moments that are too large, or that the real one lacks, and can choose the wrong order."], "caution": "Some of these results are doubtful; see the notes after them.", "structure": {"cell": {"a": 3.997, "b": 2.463, "c": 12.93}, "sites": [["Co", "2a", 0, 0, 0], ["Co", "2a", 0, 0, 0.3326], ["Co", "2a", 0, 0, 0.6658], ["Co", "2b", 0.5, 0, 0.1098], ["Co", "2b", 0.5, 0, 0.4421], ["Ni", "2b", 0.5, 0, 0.7767]], "relaxed_in": "r²SCAN", "starting_structure": "a calculated one from the Alexandria database"}, "values": {"resistivity_300K_microohm_cm": 2.6, "resistivity_by_axis_300K_microohm_cm": {"a": 3.2, "b": 2.3, "c": 2.4}, "current_weighted_mean_free_path_300K_nm": 59, "currents_spin_polarisation_towards_the_majority_percent": 91, "largest_size_of_that_polarisation_along_any_direction_percent": 94, "carriers_by_spin": {"majority": {"plasma_energy_eV": 4.9, "states_at_fermi_level_per_eV_per_atom": 0.16, "electron_phonon_coupling_lambda": 0.065, "transport_electron_phonon_coupling": 0.064}, "minority": {"plasma_energy_eV": 3.2, "states_at_fermi_level_per_eV_per_atom": 0.78, "electron_phonon_coupling_lambda": 0.54, "transport_electron_phonon_coupling": 0.58}}}, "ground_state": {"method": "r²SCAN", "program": "dft", "energy_above_hull_meV_per_atom": 25, "magnetic_order": "ferromagnetic"}, "notes_on_the_results": {"notes": ["The values aren't for the structure given, but for the one to which it relaxes again in PBEsol, where its volume is 2.2% smaller. The moments within its atoms' spheres are 13% below the ground state's, and its net moment is 8.63 μB per formula unit, against the ground state's 9.54.", "Any mean free path isn't scaled to the converged plasma energies, and its convergence wasn't checked. With an eighth of the points on the mesh for the Fermi surface, the resistivity differs by up to 5%. For any spin that carries much of the current, the full mesh's density of states is within 3% of the converged one. The phonons' own mesh wasn't refined. At q = (0.5, 0, 0), q = (0.5, 0, 1) and q = (0.5, 0.5, 0.5) in the reciprocal axes of the cell that is given, where a distortion would double the primitive cell, the phonons are merely interpolated, so an instability there could be missed."]}, "run_times": {"this_property": ["PBEsol single point, 2 runs (6 atoms, spin-polarised): 7 s (162 k-points) and 54 s (1,440 k-points) on 4 vCPUs (Intel Xeon).", "PBEsol relaxation (6 atoms, 630 k-points, spin-polarised, 6 steps): 23 s on 16 vCPUs (Intel Xeon).", "PBEsol DFPT electron–phonon coupling with its ground state and Boltzmann resistivity (6 atoms, 972 k-points, 36-point q-mesh, 18,432-point fine k- and q-mesh, spin-polarised): 3.7 h on 60 vCPUs (Intel Xeon).", "Together these used 221 vCPU-hours."]}}